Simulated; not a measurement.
{"formula": "CsTa3O6(SeO3)2", "space_group": "P-3m1", "property": "the gap in a hybrid made for molecules, with unscreened exchange at long range", "method": {"name": "a long-range corrected hybrid, starting from the crystal as relaxed in r²SCAN", "program": "dft", "settings": {"hybrid": "CAM-B3LYP"}, "run_in": "CAM-B3LYP", "as_run": ["The DFT code calculated the crystal as relaxed in r²SCAN, with no atom moved, in CAM-B3LYP, which has 19% exact exchange at short range and 65% at long range, with parameters fitted to molecules."], "in_general": "CAM-B3LYP (Yanai et al., 2004) and LC-ωPBE (Vydrov and Scuseria, 2006) lack a crystal's screening. Spin–orbit coupling and zero-point motion are left out. Allowing for those, in our tests CAM-B3LYP's gaps were 1 to 3 eV too wide in semiconductors and main-group oxides, and LC-ωPBE's 4 to 5, reaching 5 and 7 with partly filled d shells. CAM-B3LYP was within about 1 eV in alkali halides and alkaline-earth fluorides. The DFT code gives the levels and the moments. Our own scripts find the band edges, taking levels between the k-mesh's points from a like hybrid of shorter range."}, "notes": ["The DFT code calculated the crystal as relaxed in r²SCAN, with no atom moved, in CAM-B3LYP, which has 19% exact exchange at short range and 65% at long range, with parameters fitted to molecules."], "structure": {"cell": {"a": 5.549, "c": 10.662}, "sites": [["Cs", "1a", 0, 0, 0], ["Ta", "1b", 0, 0, 0.5], ["Ta", "2d", "1/3", "2/3", 0.3016], ["Se", "2d", "1/3", "2/3", 0.7501], ["O", "6i", 0.1658, 0.8342, 0.3918], ["O", "6i", 0.4925, 0.5075, 0.8233]], "relaxed_in": "r²SCAN", "starting_structure": "a measured one from the Crystallography Open Database"}, "values": {"band_gap_by_CAM-B3LYP_in_eV": 7.3}, "notes_on_the_results": {"notes": ["Band gap (CAM-B3LYP): 7.30 eV, direct, at Γ. r²SCAN's own gap is 3.16 eV, and direct."]}, "run_times": {"this_calculation": ["CAM-B3LYP single point (18 atoms, 36 k-points): 48 s on 16 vCPUs (AMD EPYC).", "The DFT code, double-range-separated hybrid single point with band energies (18 atoms, 36 k-points, bands at 4 k-points): 3.1 min on 16 vCPUs (Intel Xeon).", "Together these used 63 vCPU-minutes."]}}